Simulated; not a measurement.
{"material": "amorphous SiO₂/largely crystalline HfO₂ with an oxide layer of 75% La and 25% Nb", "family": "dipole layers between amorphous silica and largely crystalline hafnia", "design": {"dopant": "Nb", "codopant": "La", "share": 75}, "added_cations_1e14_per_cm2": {"La": 5.44, "Nb": 1.81}, "method": "Learned potentials made this structure. NEP89 quenched the two films, and PET-MAD relaxed them, and then, with every mass set to 25 u, melted the middle of the stack at 5000 K, held it at 3200 K for 4.5 ps, cooled it to 1400 K in 9 ps and then to 100 K, and relaxed it. r²SCAN at 500 eV (PAW, Γ point, dipole correction) then relaxed it for up to 12 steps, towards 0.12 eV/Å. Atoms tagged 0 stayed where the potentials put them, and those tagged 2 moved as one body. The undoped stacks' and crystalline oxides' values were calculated beforehand in the DFT code, with the same PAW files. A threshold shift is the vacuum step of a blank, which is the same stack with a layer of HfO₂, less this stack's.", "check_against_measurements": "This method missed its check: for six elements, differences between mean shifts were 0.32 V off, where 0.25 was allowed and predicting no change gives 0.44. That supports a large change's direction, and not its size. The other quantities are unchecked. No measured shift was compared for Nb.", "limits": "There is no silicon channel, gate metal or fixed charge, and the layer was put at the interface by hand. The potentials have no explicit long-range electrostatics. PET-MAD's energies favour large dipoles more than r²SCAN's do, so it probably exaggerates differences between layers. The slab's free faces can set its gap. The melt's height is fixed by an assumed volume for each oxide, which the added thickness mostly repeats.", "note": "This is one small glass. Its step scatters from glass to glass by 0.6 to 1.2 V, depending on the layer, so only the mean of many is a prediction. A state's shares are as the DFT code divides it among the atoms, and another division would give other shares.", "zero_of_the_shifts": "The blank only adds HfO₂ to HfO₂, which should shift nothing, yet its vacuum step lies 0.26 ± 0.05 V from that of the stack with no layer, for an unknown cause. So the zero of these shifts is unsure by about that much, and those from the blank were mostly more negative than the measured ones.", "threshold_shift_of_all_cells_V": {"mean": -0.548, "standard_error": 0.065, "cells": 128, "mean_from_the_stack_with_no_layer": -0.283}, "r2SCAN": {"vacuum_step_hafnia_less_silica_eV": -1.113, "slab_gap_eV": 3.861, "highest_filled_state_shares": {"O": 0.93, "Si": 0.0, "Hf": 0.03, "La": 0.04, "Nb": 0.0}, "lowest_empty_state_shares": {"O": 0.34, "Si": 0.0, "Hf": 0.1, "La": 0.02, "Nb": 0.53}, "threshold_shift_V": -0.513, "largest_force_left_eV_per_angstrom": 0.094, "dopants": {"La": {"effective_coordination_number": 5.4, "oxygen_bond_angstrom": 2.41, "share_of_its_oxygens_on_Si": 0.29, "share_of_its_oxygens_on_Hf": 0.62}, "Nb": {"effective_coordination_number": 4.56, "oxygen_bond_angstrom": 1.917, "share_of_its_oxygens_on_Si": 0.25, "share_of_its_oxygens_on_Hf": 0.25}}, "Si_O_Si_bridges": 43, "oxygens_on_one_Si": 10, "O_O_bonds": 0}, "structure_from_the_learned_potentials": {"cell_angstrom": [10.5, 10.5, 30.0], "elements": "O Si O O O O O O O O O O O Si Si Si O O Si Si O O O O Si Si O Si Si O Si O Si O O O O Si O Si Si O O O Si O O O O O Si O O O O O O O Si O Si O Si O O Si Si Si Si O O O O Hf O O O Hf O O O Hf O O Hf O O Hf Hf O O Hf O O O O Hf O O O O Hf Hf O Hf O Hf Hf O Hf O O O Hf O O Hf O O Hf O O O Hf Hf O Hf O O O O Hf Hf O O Hf O O O O O Hf O O O La O O La O O O O O O O O Nb La La La O La O O Nb", "tags": "1001100011101111001100100000111001101100011111010110100111100001110011001211212221112211222111111221212222212112122211212211211122122112211122211111111111111111111111", "positions_angstrom": [[8.974, 0.757, 11.261], [8.002, 7.991, 6.216], [7.133, 3.147, 7.587], [7.82, 6.6, 9.777], [1.49, 5.762, 14.718], [8.863, 3.274, 5.679], [6.727, 7.056, 5.829], [1.797, 2.548, 8.666], [9.575, 5.166, 14.874], [6.768, 4.236, 14.591], [5.17, 9.669, 10.796], [3.029, 1.208, 6.752], [0.342, 9.521, 11.947], [7.702, 1.733, 11.452], [1.344, 4.012, 11.423], [10.075, 1.716, 15.086], [7.755, 9.486, 5.554], [6.931, 1.698, 5.33], [7.236, 2.852, 15.287], [5.296, 0.055, 12.145], [6.109, 5.636, 7.962], [7.339, 0.576, 7.69], [2.387, 5.23, 10.999], [2.779, 5.827, 8.568], [5.842, 5.8, 6.375], [6.678, 1.872, 8.457], [9.803, 2.257, 8.135], [6.895, 0.259, 6.132], [4.525, 8.835, 9.597], [0.544, 3.075, 15.002], [0.507, 4.57, 14.306], [10.271, 7.116, 8.347], [10.006, 3.238, 6.816], [4.301, 1.303, 11.834], [6.001, 1.776, 15.335], [5.298, 10.439, 6.134], [8.57, 2.147, 14.656], [0.951, 9.983, 13.367], [10.113, 4.796, 7.262], [2.876, 5.554, 6.968], [8.895, 7.682, 9.006], [7.026, 1.972, 9.991], [0.235, 3.416, 10.382], [5.729, 7.94, 9.028], [10.004, 10.161, 10.73], [2.68, 1.173, 16.475], [8.03, 8.326, 7.801], [5.026, 5.779, 10.286], [1.516, 6.285, 6.383], [1.105, 8.664, 14.315], [3.04, 1.672, 12.734], [4.183, 9.732, 8.3], [8.037, 3.167, 12.038], [0.881, 2.665, 6.167], [4.234, 6.1, 6.244], [9.32, 8.887, 9.994], [5.035, 9.677, 13.449], [6.74, 0.768, 12.338], [3.384, 6.134, 10.038], [3.01, 3.944, 6.774], [10.464, 6.344, 6.923], [6.355, 4.455, 5.56], [4.367, 0.51, 7.338], [0.407, 4.501, 12.677], [0.478, 0.614, 9.819], [6.214, 6.455, 9.32], [2.219, 2.569, 7.086], [7.271, 3.165, 5.974], [0.395, 2.164, 9.333], [3.371, 7.782, 10.16], [9.401, 7.14, 5.917], [5.075, 1.674, 8.24], [4.048, 5.378, 20.384], [9.149, 10.174, 24.242], [3.9, 8.082, 21.081], [0.35, 8.207, 20.961], [5.648, 8.71, 22.849], [9.012, 4.136, 20.786], [2.149, 0.933, 22.662], [2.149, 3.458, 22.85], [7.399, 0.967, 24.618], [7.716, 6.848, 19.395], [7.678, 3.288, 16.796], [1.86, 5.925, 19.564], [7.398, 7.592, 23.138], [3.897, 6.218, 24.61], [5.812, 6.798, 18.932], [0.475, 1.758, 19.422], [2.149, 10.175, 24.243], [3.9, 9.026, 24.67], [9.147, 0.928, 22.659], [5.443, 9.622, 20.825], [4.806, 9.27, 18.91], [8.902, 8.72, 15.663], [4.009, 3.876, 16.393], [7.371, 5.334, 20.678], [9.167, 9.873, 17.275], [3.899, 0.968, 24.613], [2.149, 8.708, 22.851], [3.953, 9.379, 16.327], [5.649, 6.184, 22.657], [2.352, 4.151, 20.542], [3.898, 2.343, 23.143], [9.148, 3.453, 22.854], [5.649, 4.927, 24.239], [7.396, 3.778, 24.668], [3.897, 7.594, 23.14], [10.121, 7.341, 14.908], [7.398, 9.026, 24.665], [3.789, 7.046, 19.231], [2.022, 0.447, 18.958], [0.4, 3.775, 24.668], [7.425, 2.83, 21.051], [5.65, 10.176, 24.242], [9.15, 8.705, 22.85], [0.396, 6.216, 24.618], [9.049, 9.716, 20.687], [3.93, 2.966, 21.071], [9.152, 6.177, 22.657], [2.128, 9.71, 20.747], [2.143, 6.182, 22.66], [3.899, 3.777, 24.668], [7.192, 0.056, 20.422], [0.528, 7.268, 19.06], [0.398, 7.588, 23.144], [5.532, 7.148, 15.234], [5.614, 4.199, 20.708], [3.659, 6.53, 17.324], [0.399, 9.024, 24.67], [7.398, 6.219, 24.61], [7.495, 8.129, 21.026], [2.148, 4.926, 24.241], [7.398, 2.34, 23.144], [0.421, 3.097, 21.087], [7.357, 10.356, 17.158], [0.399, 2.34, 23.142], [5.648, 3.46, 22.848], [3.488, 2.424, 14.075], [7.969, 6.097, 17.515], [0.399, 0.285, 20.904], [5.651, 0.934, 22.661], [9.149, 4.925, 24.242], [0.396, 0.965, 24.614], [9.346, 0.495, 19.031], [9.0, 7.176, 13.348], [6.355, 9.247, 15.234], [4.855, 1.263, 17.705], [2.206, 8.493, 18.997], [3.231, 7.369, 15.331], [9.643, 5.769, 19.602], [10.485, 0.592, 14.024], [2.156, 2.711, 11.885], [9.133, 8.475, 18.922], [9.313, 3.106, 19.085], [3.848, 0.186, 20.912], [5.849, 3.725, 18.873], [2.33, 0.261, 13.094], [3.599, 10.418, 17.831], [7.113, 1.793, 18.674], [7.979, 5.218, 12.902], [5.829, 5.374, 16.872], [0.228, 6.986, 17.05], [9.668, 4.654, 17.309], [10.103, 1.086, 16.576], [1.786, 3.207, 18.938], [4.101, 2.196, 15.866]]}, "structure_after_r2SCAN": {"cell_angstrom": [10.5, 10.5, 30.0], "elements": "O Si O O O O O O O O O O O Si Si Si O O Si Si O O O O Si Si O Si Si O Si O Si O O O O Si O Si Si O O O Si O O O O O Si O O O O O O O Si O Si O Si O O Si Si Si Si O O O O Hf O O O Hf O O O Hf O O Hf O O Hf Hf O O Hf O O O O Hf O O O O Hf Hf O Hf O Hf Hf O Hf O O O Hf O O Hf O O Hf O O O Hf Hf O Hf O O O O Hf Hf O O Hf O O O O O Hf O O O La O O La O O O O O O O O Nb La La La O La O O Nb", "tags": "1001100011101111001100100000111001101100011111010110100111100001110011001211212221112211222111111221212222212112122211212211211122122112211122211111111111111111111111", "positions_angstrom": [[8.844, 0.744, 11.272], [8.002, 7.991, 6.216], [7.133, 3.147, 7.587], [7.825, 6.596, 9.769], [1.552, 5.989, 14.718], [8.863, 3.274, 5.679], [6.727, 7.056, 5.829], [1.797, 2.548, 8.666], [9.617, 5.45, 14.96], [6.745, 4.58, 14.619], [5.064, 9.765, 10.838], [3.029, 1.208, 6.752], [0.297, 9.657, 12.012], [7.634, 1.803, 11.466], [1.284, 4.149, 11.489], [10.02, 2.03, 15.047], [7.755, 9.486, 5.554], [6.931, 1.698, 5.33], [7.219, 3.233, 15.383], [5.17, 0.184, 12.177], [6.109, 5.636, 7.962], [7.339, 0.576, 7.69], [2.354, 5.321, 11.016], [2.779, 5.827, 8.568], [5.842, 5.8, 6.375], [6.678, 1.872, 8.457], [9.803, 2.257, 8.135], [6.895, 0.259, 6.132], [4.516, 8.877, 9.63], [0.563, 3.318, 14.926], [0.519, 4.849, 14.324], [10.271, 7.116, 8.347], [10.006, 3.238, 6.816], [4.143, 1.408, 11.862], [6.016, 2.129, 15.494], [5.298, 10.439, 6.134], [8.535, 2.57, 14.678], [0.809, 10.227, 13.435], [10.113, 4.796, 7.262], [2.876, 5.554, 6.968], [8.895, 7.682, 9.006], [6.991, 2.007, 9.986], [0.262, 3.472, 10.406], [5.758, 7.981, 9.126], [9.937, 10.206, 10.761], [2.615, 1.571, 16.655], [8.03, 8.326, 7.801], [5.003, 5.793, 10.269], [1.516, 6.285, 6.383], [0.934, 8.948, 14.441], [2.992, 1.842, 12.887], [4.183, 9.732, 8.3], [7.994, 3.249, 12.005], [0.881, 2.665, 6.167], [4.234, 6.1, 6.244], [9.338, 8.886, 10.007], [4.913, 9.85, 13.512], [6.611, 0.911, 12.363], [3.373, 6.164, 10.035], [3.01, 3.944, 6.774], [10.464, 6.344, 6.923], [6.355, 4.455, 5.56], [4.367, 0.51, 7.338], [0.309, 4.779, 12.673], [0.418, 0.678, 9.876], [6.206, 6.466, 9.325], [2.219, 2.569, 7.086], [7.271, 3.165, 5.974], [0.388, 2.211, 9.354], [3.362, 7.808, 10.15], [9.401, 7.14, 5.917], [5.075, 1.674, 8.24], [4.028, 5.902, 20.491], [9.087, 10.817, 24.381], [3.809, 8.619, 21.213], [0.319, 8.733, 21.063], [5.587, 9.354, 22.988], [8.954, 4.641, 20.899], [2.087, 1.577, 22.801], [2.088, 4.102, 22.99], [7.337, 1.611, 24.757], [7.697, 7.32, 19.508], [7.682, 3.708, 16.87], [1.848, 6.483, 19.729], [7.336, 8.235, 23.278], [3.835, 6.862, 24.749], [5.808, 7.242, 19.019], [0.408, 2.253, 19.605], [2.087, 10.819, 24.382], [3.838, 9.67, 24.809], [9.085, 1.571, 22.798], [5.391, 10.116, 20.907], [4.793, 9.665, 19.03], [8.773, 9.052, 15.788], [4.035, 4.237, 16.439], [7.324, 5.848, 20.813], [9.114, 10.282, 17.347], [3.837, 1.611, 24.753], [2.087, 9.352, 22.99], [3.768, 9.742, 16.503], [5.588, 6.828, 22.796], [2.298, 4.701, 20.652], [3.837, 2.986, 23.282], [9.087, 4.097, 22.993], [5.587, 5.571, 24.378], [7.334, 4.421, 24.808], [3.835, 8.238, 23.279], [9.951, 7.658, 15.014], [7.336, 9.669, 24.804], [3.804, 7.572, 19.325], [1.933, 0.978, 19.13], [0.338, 4.418, 24.808], [7.357, 3.36, 21.183], [5.588, 10.82, 24.381], [9.088, 9.348, 22.99], [0.334, 6.859, 24.758], [9.0, 10.205, 20.776], [3.86, 3.51, 21.198], [9.09, 6.821, 22.797], [2.07, 10.222, 20.878], [2.081, 6.826, 22.799], [3.838, 4.421, 24.807], [7.152, 0.575, 20.542], [0.51, 7.762, 19.165], [0.336, 8.232, 23.283], [5.442, 7.565, 15.428], [5.571, 4.697, 20.801], [3.598, 6.907, 17.478], [0.338, 9.668, 24.809], [7.336, 6.862, 24.749], [7.45, 8.647, 21.132], [2.086, 5.57, 24.381], [7.336, 2.984, 23.283], [0.366, 3.636, 21.231], [7.321, 10.775, 17.263], [0.337, 2.983, 23.282], [5.587, 4.104, 22.987], [3.581, 2.555, 14.193], [7.985, 6.5, 17.651], [0.319, 0.796, 21.083], [5.59, 1.578, 22.8], [9.087, 5.569, 24.381], [0.335, 1.609, 24.753], [9.344, 0.951, 19.089], [8.839, 7.434, 13.473], [6.28, 9.621, 15.337], [4.81, 1.62, 17.828], [2.183, 9.05, 19.058], [3.13, 7.704, 15.458], [9.642, 6.253, 19.746], [10.289, 0.864, 13.968], [2.066, 2.918, 12.131], [9.101, 8.932, 19.025], [9.239, 3.569, 19.218], [3.805, 0.698, 20.98], [5.812, 4.183, 18.975], [2.216, 0.478, 13.281], [3.459, 10.819, 17.977], [7.074, 2.244, 18.762], [8.049, 5.338, 12.906], [5.814, 5.793, 16.988], [0.227, 7.381, 17.155], [9.708, 5.075, 17.439], [10.062, 1.397, 16.528], [1.648, 3.766, 19.059], [4.105, 2.53, 16.027]]}, "run_times": ["melt and quench of 2 cells with the learned potential PET-MAD, 64 runs (166 atoms): 2,450 to 6,468 s each on 4 vCPUs (AMD EPYC, Intel Xeon).", "r²SCAN relaxation, 128 runs (166 atoms): 124 to 1,191 s each on 16 vCPUs (AMD EPYC, Intel Xeon).", "HSE06 single point, 4 runs (166 atoms): 526 to 824 s each on 16 vCPUs (AMD EPYC, Intel Xeon)."]}